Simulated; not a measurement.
{"material": "amorphous SiO₂/largely crystalline HfO₂ with an oxide layer of 75% Be and 25% Ti", "family": "dipole layers between amorphous silica and largely crystalline hafnia", "design": {"dopant": "Ti", "codopant": "Be", "share": 75}, "added_cations_1e14_per_cm2": {"Be": 5.44, "Ti": 1.81}, "method": "Learned potentials made this structure. NEP89 quenched the two films, and PET-MAD relaxed them, and then, with every mass set to 25 u, melted the middle of the stack at 5000 K, held it at 3200 K for 4.5 ps, cooled it to 1400 K in 9 ps and then to 100 K, and relaxed it. r²SCAN at 500 eV (PAW, Γ point, dipole correction) then relaxed it for up to 12 steps, towards 0.12 eV/Å. Atoms tagged 0 stayed where the potentials put them, and those tagged 2 moved as one body. The undoped stacks' and crystalline oxides' values were calculated beforehand in the DFT code, with the same PAW files. A threshold shift is the vacuum step of a blank, which is the same stack with a layer of HfO₂, less this stack's.", "check_against_measurements": "This method missed its check: for six elements, differences between mean shifts were 0.32 V off, where 0.25 was allowed and predicting no change gives 0.44. That supports a large change's direction, and not its size. The other quantities are unchecked. No measured shift was compared for Be. Measured with Ti alone, in other stacks: about +0.25 V for 1 nm of its oxide (Maeng et al., Applied Physics Letters 96, 082905, 2010).", "limits": "There is no silicon channel, gate metal or fixed charge, and the layer was put at the interface by hand. The potentials have no explicit long-range electrostatics. PET-MAD's energies favour large dipoles more than r²SCAN's do, so it probably exaggerates differences between layers. The slab's free faces can set its gap. The melt's height is fixed by an assumed volume for each oxide, which the added thickness mostly repeats.", "note": "This is one small glass. Its step scatters from glass to glass by 0.6 to 1.2 V, depending on the layer, so only the mean of many is a prediction. A state's shares are as the DFT code divides it among the atoms, and another division would give other shares.", "zero_of_the_shifts": "The blank only adds HfO₂ to HfO₂, which should shift nothing, yet its vacuum step lies 0.26 ± 0.05 V from that of the stack with no layer, for an unknown cause. So the zero of these shifts is unsure by about that much, and those from the blank were mostly more negative than the measured ones.", "threshold_shift_of_all_cells_V": {"mean": 0.125, "standard_error": 0.074, "cells": 128, "mean_from_the_stack_with_no_layer": 0.389}, "r2SCAN": {"vacuum_step_hafnia_less_silica_eV": 0.233, "slab_gap_eV": 3.357, "highest_filled_state_shares": {"Si": 0.0, "O": 0.94, "Hf": 0.05, "Ti": 0.0, "Be": 0.0}, "lowest_empty_state_shares": {"Si": 0.0, "O": 0.23, "Hf": 0.06, "Ti": 0.7, "Be": 0.0}, "threshold_shift_V": -0.629, "largest_force_left_eV_per_angstrom": 0.089, "dopants": {"Be": {"effective_coordination_number": 3.38, "oxygen_bond_angstrom": 1.607, "share_of_its_oxygens_on_Si": 0.63, "share_of_its_oxygens_on_Hf": 0.63}, "Ti": {"effective_coordination_number": 4.88, "oxygen_bond_angstrom": 1.897, "share_of_its_oxygens_on_Si": 0.2, "share_of_its_oxygens_on_Hf": 0.9}}, "Si_O_Si_bridges": 39, "oxygens_on_one_Si": 18, "O_O_bonds": 0}, "structure_from_the_learned_potentials": {"cell_angstrom": [10.5, 10.5, 29.0], "elements": "Si O O Si Si Si Si O O Si Si O Si O O O O O O Si O O Si O O O O Si O Si O Si O O O O O O Si O O O Si O Si O Si Si O Si O Si Si O O Si O O O O O O O Si O Si O O O O O O O O O O Hf O O O O O O Hf Hf O Hf Hf Hf Hf O Hf O O Hf Hf Hf O O O O O O Hf Hf O O O O O O O Hf O O Hf O O O O O Hf O Hf O O O O O O O Hf O Hf O Hf Hf O O O Hf O Hf Hf O Ti Be Be O O O Be Be O O O O Be Ti O Be O", "tags": "111001111100101010001101100110101000101010111000011100101001101101110101111211211211111112111211211121221121112122111221211122121221121121112211111111111111111111", "positions_angstrom": [[9.763, 0.271, 13.7], [4.426, 4.527, 10.722], [8.592, 6.432, 17.274], [3.596, 3.694, 6.685], [5.059, 10.08, 8.504], [2.558, 6.374, 16.589], [3.029, 3.482, 13.731], [0.376, 9.647, 13.593], [7.996, 2.171, 13.044], [1.007, 7.309, 11.871], [6.963, 6.134, 8.272], [6.933, 4.547, 8.562], [10.424, 10.1, 11.082], [4.485, 0.013, 5.294], [6.244, 4.043, 12.69], [4.47, 0.942, 7.808], [5.477, 7.682, 14.846], [0.477, 1.61, 7.951], [4.698, 9.013, 7.357], [1.615, 8.083, 7.143], [3.904, 4.769, 13.259], [10.118, 5.69, 9.415], [4.222, 6.594, 6.637], [0.176, 3.987, 11.594], [7.985, 3.615, 10.817], [10.227, 4.294, 7.294], [6.672, 10.283, 8.671], [5.592, 9.692, 11.43], [3.349, 0.384, 12.521], [5.058, 1.201, 6.291], [8.371, 6.528, 11.768], [3.952, 9.093, 5.893], [9.775, 10.444, 9.676], [4.401, 7.62, 5.357], [2.312, 8.982, 5.934], [0.42, 6.954, 7.071], [0.153, 6.807, 13.222], [8.428, 6.353, 7.569], [4.316, 3.216, 9.723], [5.656, 6.439, 7.38], [0.217, 8.51, 11.083], [4.059, 3.789, 8.232], [2.53, 1.419, 11.585], [3.319, 2.071, 10.33], [7.206, 3.244, 9.449], [4.502, 2.638, 5.84], [7.608, 0.792, 7.772], [0.862, 3.185, 7.769], [8.03, 2.126, 8.644], [7.05, 7.121, 11.212], [9.223, 0.217, 12.103], [0.669, 4.813, 10.312], [9.959, 5.845, 7.81], [2.048, 3.235, 6.668], [6.883, 8.699, 11.388], [10.395, 0.1, 8.205], [6.733, 6.876, 9.667], [1.39, 3.783, 9.195], [3.802, 5.15, 6.036], [4.661, 9.726, 10.05], [1.204, 0.598, 11.178], [8.996, 0.065, 7.343], [1.782, 4.18, 14.465], [5.045, 4.949, 12.147], [0.916, 9.347, 7.944], [7.785, 3.641, 12.433], [5.783, 2.553, 9.786], [4.704, 8.876, 12.571], [6.688, 1.162, 6.456], [1.53, 6.082, 10.954], [2.917, 7.122, 7.552], [5.668, 6.508, 12.154], [1.282, 0.808, 19.48], [1.747, 3.384, 19.008], [1.132, 8.575, 19.067], [6.847, 0.277, 23.706], [0.084, 3.601, 13.609], [2.812, 9.584, 14.519], [8.777, 6.054, 22.066], [5.143, 8.938, 17.858], [2.234, 8.023, 12.645], [10.041, 4.013, 21.324], [3.259, 7.419, 17.636], [8.028, 2.534, 17.778], [10.063, 7.476, 17.924], [7.432, 8.925, 16.64], [2.685, 1.539, 18.115], [7.186, 7.023, 16.014], [0.228, 2.398, 20.232], [5.375, 5.854, 22.575], [9.332, 7.525, 19.94], [5.745, 2.317, 20.734], [4.279, 2.365, 16.949], [3.688, 9.445, 22.534], [7.048, 10.011, 18.631], [10.451, 5.934, 20.778], [7.714, 7.632, 21.36], [3.674, 7.904, 20.158], [4.963, 0.064, 15.006], [0.004, 1.65, 14.192], [6.76, 4.855, 23.549], [9.378, 1.253, 16.666], [0.48, 7.554, 21.83], [5.607, 9.896, 22.515], [5.21, 7.072, 19.056], [9.069, 9.489, 18.394], [7.521, 2.72, 21.616], [6.167, 6.234, 20.755], [5.785, 6.021, 17.34], [6.749, 0.897, 17.026], [2.099, 2.517, 21.45], [2.938, 7.209, 15.239], [2.852, 0.588, 21.278], [6.173, 7.924, 22.686], [2.824, 10.123, 17.185], [5.641, 1.862, 15.666], [10.39, 8.801, 16.155], [6.493, 0.309, 20.898], [4.733, 4.14, 21.552], [6.529, 3.433, 19.002], [3.621, 6.585, 23.078], [3.035, 4.117, 20.521], [3.682, 0.024, 19.568], [1.141, 8.114, 14.603], [8.656, 9.311, 21.977], [10.0, 0.845, 21.421], [1.371, 2.228, 16.756], [9.012, 2.441, 23.655], [0.316, 5.728, 18.772], [1.948, 5.68, 21.043], [4.568, 1.331, 22.102], [0.743, 4.22, 17.333], [6.631, 3.477, 16.366], [8.289, 0.969, 22.536], [10.067, 3.664, 15.741], [10.338, 9.366, 20.665], [8.414, 4.096, 22.751], [9.774, 3.233, 18.547], [7.977, 1.227, 19.208], [4.123, 2.579, 19.429], [2.571, 7.712, 21.833], [1.566, 9.644, 21.582], [5.067, 4.115, 17.827], [4.231, 8.905, 15.947], [0.915, 6.447, 16.442], [2.867, 9.035, 18.714], [5.31, 7.667, 13.332], [8.922, 6.287, 13.21], [8.188, 6.857, 14.431], [3.94, 2.273, 14.328], [6.768, 8.342, 19.696], [3.688, 0.56, 14.116], [7.66, 0.918, 12.232], [6.264, 0.568, 11.855], [2.878, 4.84, 16.902], [2.173, 2.694, 12.554], [4.168, 5.279, 19.214], [3.178, 9.264, 12.916], [8.958, 9.975, 16.387], [8.518, 10.345, 14.595], [0.003, 2.084, 15.929], [8.808, 4.573, 13.306]]}, "structure_after_r2SCAN": {"cell_angstrom": [10.5, 10.5, 29.0], "elements": "Si O O Si Si Si Si O O Si Si O Si O O O O O O Si O O Si O O O O Si O Si O Si O O O O O O Si O O O Si O Si O Si Si O Si O Si Si O O Si O O O O O O O Si O Si O O O O O O O O O O Hf O O O O O O Hf Hf O Hf Hf Hf Hf O Hf O O Hf Hf Hf O O O O O O Hf Hf O O O O O O O Hf O O Hf O O O O O Hf O Hf O O O O O O O Hf O Hf O Hf Hf O O O Hf O Hf Hf O Ti Be Be O O O Be Be O O O O Be Ti O Be O", "tags": "111001111100101010001101100110101000101010111000011100101001101101110101111211211211111112111211211121221121112122111221211122121221121121112211111111111111111111", "positions_angstrom": [[9.859, 0.324, 13.682], [4.488, 4.587, 10.698], [8.712, 6.585, 17.244], [3.596, 3.694, 6.685], [5.059, 10.08, 8.504], [2.672, 6.467, 16.513], [3.069, 3.545, 13.702], [0.458, 9.691, 13.512], [8.106, 2.261, 13.007], [1.094, 7.35, 11.827], [6.963, 6.134, 8.272], [6.933, 4.547, 8.562], [10.487, 10.134, 11.084], [4.485, 0.013, 5.294], [6.308, 4.105, 12.657], [4.47, 0.942, 7.808], [5.594, 7.785, 14.823], [0.477, 1.61, 7.951], [4.698, 9.013, 7.357], [1.615, 8.083, 7.143], [3.96, 4.826, 13.237], [10.129, 5.701, 9.411], [4.222, 6.594, 6.637], [0.208, 4.039, 11.598], [8.039, 3.685, 10.783], [10.227, 4.294, 7.294], [6.672, 10.283, 8.671], [5.658, 9.757, 11.421], [3.417, 0.446, 12.494], [5.058, 1.201, 6.291], [8.428, 6.596, 11.736], [3.952, 9.093, 5.893], [9.804, 10.456, 9.683], [4.401, 7.62, 5.357], [2.312, 8.982, 5.934], [0.42, 6.954, 7.071], [0.245, 6.852, 13.176], [8.428, 6.353, 7.569], [4.357, 3.256, 9.727], [5.656, 6.439, 7.38], [0.294, 8.546, 11.043], [4.059, 3.789, 8.232], [2.576, 1.47, 11.567], [3.353, 2.116, 10.307], [7.231, 3.258, 9.453], [4.502, 2.638, 5.84], [7.608, 0.792, 7.772], [0.862, 3.185, 7.769], [8.03, 2.126, 8.644], [7.098, 7.176, 11.188], [9.293, 0.279, 12.094], [0.696, 4.838, 10.303], [9.959, 5.845, 7.81], [2.048, 3.235, 6.668], [6.939, 8.754, 11.336], [10.395, 0.1, 8.205], [6.746, 6.888, 9.658], [1.39, 3.783, 9.195], [3.802, 5.15, 6.036], [4.684, 9.77, 10.062], [1.257, 0.647, 11.142], [8.996, 0.065, 7.343], [1.822, 4.248, 14.428], [5.102, 5.015, 12.129], [0.916, 9.347, 7.944], [7.856, 3.726, 12.401], [5.812, 2.575, 9.807], [4.784, 8.944, 12.567], [6.688, 1.162, 6.456], [1.584, 6.114, 10.898], [2.917, 7.122, 7.552], [5.728, 6.572, 12.146], [1.411, 0.94, 19.432], [1.866, 3.509, 18.946], [1.261, 8.691, 19.017], [6.978, 0.399, 23.649], [0.103, 3.656, 13.625], [2.883, 9.656, 14.483], [8.907, 6.176, 22.009], [5.234, 9.032, 17.817], [2.327, 8.081, 12.578], [10.172, 4.135, 21.268], [3.344, 7.532, 17.552], [8.124, 2.65, 17.74], [10.204, 7.592, 17.889], [7.534, 9.067, 16.612], [2.797, 1.652, 18.055], [7.308, 7.166, 15.982], [0.339, 2.518, 20.185], [5.505, 5.976, 22.518], [9.465, 7.642, 19.891], [5.853, 2.474, 20.699], [4.361, 2.501, 16.901], [3.818, 9.567, 22.477], [7.172, 10.153, 18.617], [10.584, 6.055, 20.733], [7.844, 7.754, 21.303], [3.805, 8.006, 20.101], [5.044, 0.156, 14.975], [0.102, 1.695, 14.187], [6.89, 4.977, 23.493], [9.456, 1.347, 16.636], [0.61, 7.676, 21.773], [5.738, 10.018, 22.458], [5.349, 7.18, 19.019], [9.198, 9.6, 18.351], [7.651, 2.842, 21.559], [6.301, 6.346, 20.699], [5.916, 6.142, 17.284], [6.774, 1.04, 17.061], [2.229, 2.639, 21.394], [3.058, 7.281, 15.156], [2.982, 0.71, 21.221], [6.303, 8.046, 22.629], [2.932, 10.245, 17.137], [5.718, 1.962, 15.637], [10.535, 8.903, 16.113], [6.623, 0.431, 20.842], [4.863, 4.262, 21.496], [6.632, 3.544, 18.944], [3.751, 6.707, 23.021], [3.156, 4.237, 20.464], [3.801, 0.123, 19.513], [1.242, 8.176, 14.555], [8.786, 9.433, 21.92], [10.13, 0.967, 21.364], [1.455, 2.326, 16.713], [9.142, 2.563, 23.598], [0.45, 5.847, 18.717], [2.078, 5.802, 20.986], [4.698, 1.453, 22.045], [0.84, 4.325, 17.294], [6.721, 3.581, 16.285], [8.42, 1.091, 22.479], [10.121, 3.738, 15.718], [10.471, 9.482, 20.626], [8.544, 4.218, 22.694], [9.879, 3.363, 18.493], [8.172, 1.34, 19.165], [4.232, 2.672, 19.394], [2.701, 7.834, 21.776], [1.696, 9.766, 21.525], [5.178, 4.247, 17.758], [4.329, 8.995, 15.907], [1.029, 6.547, 16.368], [3.0, 9.147, 18.659], [5.396, 7.741, 13.321], [8.995, 6.367, 13.177], [8.304, 6.975, 14.398], [3.982, 2.341, 14.303], [6.898, 8.458, 19.638], [3.77, 0.639, 14.091], [7.752, 0.978, 12.245], [6.351, 0.622, 11.858], [3.001, 4.941, 16.846], [2.231, 2.755, 12.517], [4.295, 5.391, 19.154], [3.252, 9.328, 12.888], [9.098, 10.058, 16.377], [8.617, 10.411, 14.579], [0.09, 2.169, 15.916], [8.852, 4.67, 13.287]]}, "run_times": ["melt and quench of 2 cells with the learned potential PET-MAD, 64 runs (162 atoms): 3,351 to 7,059 s each on 4 vCPUs (AMD EPYC).", "r²SCAN relaxation, 128 runs (162 atoms): 124 to 1,234 s each on 16 vCPUs (AMD EPYC, Intel Xeon).", "HSE06 single point, 4 runs (162 atoms): 381 to 1,154 s each on 16 vCPUs (AMD EPYC, Intel Xeon)."]}